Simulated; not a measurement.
{"formula": "Sn2VI6", "space_group": "C2/m", "property": "electric field gradients and quadrupole couplings", "method": {"name": "r²SCAN+U+rVV10 (U = 1 eV on V)", "program": "dft", "known_error": "In our tests on 74 crystals, none a known magnet or with a U, 83 quadrupole couplings lay typically 10% from the measured ones, but small ones can be far off, and in four salts with nearly degenerate d orbitals Fe's Mössbauer splittings were mostly 1.6 to 3 times too large."}, "notes": ["The gradients are for atoms at rest. Vzz is the tensor's principal value of largest size. A coupling is the size of eQVzz/h, for the isotope's tabulated quadrupole moment Q (Stone, IAEA, INDC(NDS)-0833, 2021). A site's number counts its element's sites in the structure's order.", "Spin–orbit coupling is left out, which can move the gradients at and beside Sn and I. In our tests it moved some heavy elements' by next to nothing, and Bi's in Bi₂Se₃ by over half.", "The gradients are those of the magnetic state, whose order, uneven filling of the orbitals or slight distortion can give a site a gradient or an asymmetry that the structure's symmetry forbids. Where it makes a site's atoms differ, the largest is given. An NQR line leaves out the hyperfine field of that order, which would split it.", "The remaining notes are on the crystal's structure and ground state.", "In our tests on five chlorides and bromides, the gap in r²SCAN with a U was up to 1.5 eV too narrow.", "With spin–orbit coupling a gap in r²SCAN+U+rVV10 is usually too narrow, so it needn't be nearer the real one than the gap without.", "r²SCAN+U+rVV10 can choose the wrong magnetic order, or give one to a crystal that really has none."], "caution": "The crystal's structure or ground state is in some doubt; see the notes after the results.", "structure": {"cell": {"a": 16.088, "b": 4.306, "c": 10.285, "beta": 103.96}, "sites": [["Sn", "4i", 0.3349, 0, 0.6676], ["V", "2a", 0, 0, 0], ["I", "4i", 0.017, 0, 0.2859], ["I", "4i", 0.3106, 0, 0.3463], ["I", "4i", 0.3748, 0, 0.9799]], "relaxed_in": "r²SCAN+U+rVV10 (U = 1 eV on V)", "starting_structure": "a calculated one from the Alexandria database"}, "values": {"sites": {"Sn": {"Vzz_1e21_V_per_m2": 1.36, "asymmetry": 0.44}, "V": {"Vzz_1e21_V_per_m2": -0.77, "asymmetry": 0.57, "isotope": "51V", "quadrupole_coupling_size_MHz": 0.972, "highest_NQR_line_MHz": 0.201}, "I1": {"Vzz_1e21_V_per_m2": 6.41, "asymmetry": 0.25, "Vzz_axis": "at 61° to its shortest bond (to V)", "isotope": "127I", "quadrupole_coupling_size_MHz": 107, "highest_NQR_line_MHz": 31.6}, "I2": {"Vzz_1e21_V_per_m2": 6.04, "asymmetry": 0.1, "Vzz_axis": "at 45° to its shortest bond (to Sn)", "isotope": "127I", "quadrupole_coupling_size_MHz": 101, "highest_NQR_line_MHz": 30.1}, "I3": {"Vzz_1e21_V_per_m2": -9.28, "asymmetry": 0.11, "Vzz_axis": "at 51° to its shortest bond (to V)", "isotope": "127I", "quadrupole_coupling_size_MHz": 154, "highest_NQR_line_MHz": 46.2}}}, "ground_state": {"method": "r²SCAN+U+rVV10", "program": "dft", "energy_above_hull_meV_per_atom": 20, "magnetic_order": "ferromagnetic", "kind_of_order_is_decided_in_this_method": false}, "notes_on_the_results": {"notes": ["By Löwdin's projections, I1's p orbital along the axis of Vzz holds 1.72 electrons, and the two across it 1.78 each on average; I2's p orbital along the axis of Vzz holds 1.72 electrons, and the two across it 1.75 each on average; I3's p orbital along the axis of Vzz holds 1.83 electrons, and the two across it 1.75 each on average. These counts move charge from anions to cations, so they compare only between sites with like neighbours, and to about 0.03 electron. In our tests an imbalance of under 0.2 electron followed the gradient poorly.", "The remaining notes are on the crystal's structure and ground state.", "The magnetic order is undecided, since the lowest states are too close to rank with confidence.", "The gap depends on the order: in r²SCAN+U+rVV10 and on the same k-points, another state, with opposed spins and no net moment, has a gap that is 0.16 eV wider."]}, "run_times": {"this_property": ["r²SCAN+U+rVV10 single point with electric field gradients (9 atoms, 120 k-points, spin-polarised): 38 s on 16 vCPUs (Intel Xeon).", "r²SCAN+U+rVV10 single point (9 atoms, 120 k-points, spin-polarised): 49 s on 16 vCPUs (Intel Xeon).", "Together these used 23 vCPU-minutes."]}}